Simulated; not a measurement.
{"material": "amorphous Si₀.₅Zn₀.₅O₀.₉₁N₀.₃₉ on Si", "family": "amorphous insulators on silicon, germanium and other cubic channels", "design": {"channel": "Si", "host": "Zn", "guest": "Si", "share": 0.5, "nitrogen": 0.3}, "what": "one periodic stack of amorphous Si₀.₅Zn₀.₅O₀.₉₁N₀.₃₉ and Si(001), with two interfaces", "formula": "Zn33N30O70Si121", "method": "A stack is periodic, with two abrupt interfaces on Si(001), and has no native oxide, interlayer, hydrogen or fixed charge. The insulator has just enough extra anions to take the electrons of the faces' cut bonds. The insulator was melted and quenched between the faces by the learned potential PET-MAD, with every mass set to 25 u, under restraints that keep the channel whole, its back bonds free of anions, the anions apart and the film unpolarised. Then r²SCAN relaxed it for up to about eight steps at one k-point, with the channel's inner planes held, and lined up the two sides by the potentials at their atoms. The insulator's edges are medians over 6 cells of the glass alone, which PET-MAD quenched and r²SCAN relaxed. They are from PBE0 with 1/ε∞ of exact exchange, in one snapshot of PET-MAD's zero-point and 300 K vibrations. The channel's edges are HSE06's at r²SCAN's lattice, with the valence edge raised as spin–orbit coupling raises r²SCAN's. The code is our DFT code, but for the channel's lattice and spin–orbit shift and the glass's ε∞, which are VASP's.", "check_against_measurements": {"summary": "This method failed its check, against internal photoemission from one group on 12 channels and photoemission from seven groups on silicon. Between channels, a change in the insulator's conduction edge over the channel's valence edge was 0.68 eV off (root mean square), where 0.5 was allowed and predicting no change gives 0.70. A change of insulator was 0.69 eV off for electrons, against 0.64, and 0.87 for holes, against 0.92. Without silica, both were about twice as far off as predicting no change. Against internal photoemission, the conduction edges of insulators other than silica lay 0.5 eV too low on silicon, on average, and 0.5 eV too high on germanium. Barriers for holes were 0.7 eV too high on average, and Al₂O₃'s and HfO₂'s on silicon 0.9 to 2.3 eV too high. Nine of the alloy channels weren't compared, SiGe among them. The channel's gap, which the barrier for electrons subtracts, is unchecked, as are the density, the permittivity and the bonds.", "properties": {}}, "caveats": ["The potential feels no long-range field, and it sets where the ions near the interface end up, and so the interface's dipole. Melting eight pairs again in r²SCAN moved their mean barriers by up to 0.7 eV, and the standard errors leave that out.", "A stack has a gap if r²SCAN gives it over 0.3 eV at its one k-point. The others are averaged in, and the mean is unsound if they are the majority.", "By our own rule, a cell is partly crystallised if its cations' strongest Bragg peak is over half a perfect crystal's. Glassy ones have 0.15 to 0.4 of it, and some lie between.", "The hybrid's gaps of these glasses can miss those of real films by about 2 eV either way. Silica's is 9.9 eV against a measured 8.9 (Afanas'ev and Stesmans, 2000)."], "against_photoemission": "This very pair wasn't compared. In the check's Si₀.₅₇Hf₀.₄₃O₁.₂₆N₀.₄₉ on Si, the insulator's conduction edge over the channel's valence edge is 0.38 eV above one group's measured value, and the barrier for holes is 0.60 eV above one group's measured value. Nitrogen moves the valence edge, and this design may miss by another amount.", "this_stack": {"electron_barrier_ev": null, "hole_barrier_ev": null, "r2scan_gap_at_one_k_point_ev": 0.037}, "mean_of_all_stacks": {"electron_barrier_ev": null, "hole_barrier_ev": null, "percent_with_a_gap": 40.0}, "partly_crystallised": false, "strongest_bragg_peak_of_the_cations": 0.172, "mean_atom_of_the_channel_faces": {"bonds_to_insulator_anions": 2.0, "bonds_to_insulator_cations": 0.062, "bonds_along_the_face": 0.0, "share_with_under_four_bonds": 0.0}, "largest_force_left_ev_angstrom": 0.12, "quench_ps": 14.7, "structure_from_learned_potential": {"lattice_angstrom": [[10.88, 0.0, 0.0], [0.0, 10.88, 0.0], [0.0, 0.0, 34.437]], "sites_fractional": [["Si", 0.0282, 0.0203, 0.4023], ["Si", 0.2451, 0.2116, 0.3891], ["Si", 0.0374, 0.5193, 0.3983], ["Si", 0.2428, 0.7334, 0.4002], ["Si", 0.5162, 0.0243, 0.3908], ["Si", 0.721, 0.2332, 0.3992], ["Si", 0.5242, 0.5199, 0.3958], ["Si", 0.7356, 0.7238, 0.3896], ["Si", 0.1316, 0.3698, 0.3579], ["Si", 0.3777, 0.1143, 0.347], ["Si", 0.128, 0.8751, 0.3601], ["Si", 0.3795, 0.628, 0.3575], ["Si", 0.6251, 0.3722, 0.3557], ["Si", 0.8757, 0.1256, 0.3617], ["Si", 0.6263, 0.8742, 0.3551], ["Si", 0.8819, 0.611, 0.3558], ["Si", 0.9974, 0.2498, 0.3186], ["Si", 0.2437, 0.9898, 0.3144], ["Si", 0.0019, 0.7505, 0.3182], ["Si", 0.2528, 0.5002, 0.3176], ["Si", 0.5005, 0.254, 0.3143], ["Si", 0.7555, 0.0017, 0.3178], ["Si", 0.4992, 0.7519, 0.3161], ["Si", 0.7507, 0.4947, 0.3159], ["Si", 0.125, 0.125, 0.2764], ["Si", 0.375, 0.375, 0.2764], ["Si", 0.125, 0.625, 0.2764], ["Si", 0.375, 0.875, 0.2764], ["Si", 0.625, 0.125, 0.2764], ["Si", 0.875, 0.375, 0.2764], ["Si", 0.625, 0.625, 0.2764], ["Si", 0.875, 0.875, 0.2764], ["Si", 0.0, 0.0, 0.2369], ["Si", 0.25, 0.25, 0.2369], ["Si", 0.0, 0.5, 0.2369], ["Si", 0.25, 0.75, 0.2369], ["Si", 0.5, 0.0, 0.2369], ["Si", 0.75, 0.25, 0.2369], ["Si", 0.5, 0.5, 0.2369], ["Si", 0.75, 0.75, 0.2369], ["Si", 0.125, 0.375, 0.1975], ["Si", 0.375, 0.125, 0.1975], ["Si", 0.125, 0.875, 0.1975], ["Si", 0.375, 0.625, 0.1975], ["Si", 0.625, 0.375, 0.1975], ["Si", 0.875, 0.125, 0.1975], ["Si", 0.625, 0.875, 0.1975], ["Si", 0.875, 0.625, 0.1975], ["Si", 0.0, 0.25, 0.158], ["Si", 0.25, 0.0, 0.158], ["Si", 0.0, 0.75, 0.158], ["Si", 0.25, 0.5, 0.158], ["Si", 0.5, 0.25, 0.158], ["Si", 0.75, 0.0, 0.158], ["Si", 0.5, 0.75, 0.158], ["Si", 0.75, 0.5, 0.158], ["Si", 0.125, 0.125, 0.1185], ["Si", 0.375, 0.375, 0.1185], ["Si", 0.125, 0.625, 0.1185], ["Si", 0.375, 0.875, 0.1185], ["Si", 0.625, 0.125, 0.1185], ["Si", 0.875, 0.375, 0.1185], ["Si", 0.625, 0.625, 0.1185], ["Si", 0.875, 0.875, 0.1185], ["Si", 0.0011, 0.9989, 0.0766], ["Si", 0.2483, 0.2509, 0.0769], ["Si", 0.9973, 0.5017, 0.0804], ["Si", 0.2467, 0.7529, 0.0773], ["Si", 0.4898, 0.0107, 0.0806], ["Si", 0.7525, 0.2467, 0.0792], ["Si", 0.4987, 0.5001, 0.078], ["Si", 0.7472, 0.7524, 0.0788], ["Si", 0.1162, 0.3775, 0.04], ["Si", 0.3738, 0.1291, 0.0357], ["Si", 0.1267, 0.8797, 0.034], ["Si", 0.3687, 0.6219, 0.0381], ["Si", 0.6264, 0.371, 0.0411], ["Si", 0.8697, 0.1188, 0.0376], ["Si", 0.6185, 0.8888, 0.0446], ["Si", 0.8679, 0.6182, 0.0407], ["Si", 0.9811, 0.2605, 0.0003], ["Si", 0.2786, 0.9836, 0.9915], ["Si", 0.0073, 0.7255, 0.0026], ["Si", 0.2188, 0.5187, 0.9984], ["Si", 0.5172, 0.2456, 0.9973], ["Si", 0.7143, 0.0209, 0.999], ["Si", 0.4822, 0.7771, 0.0074], ["Si", 0.7665, 0.4707, 0.9993], ["O", 0.0017, 0.4719, 0.4443], ["Si", 0.8874, 0.8372, 0.6899], ["O", 0.2116, 0.7059, 0.6489], ["N", 0.5572, 0.1884, 0.8433], ["Si", 0.6069, 0.6209, 0.9418], ["O", 0.1907, 0.1419, 0.7503], ["Si", 0.1042, 0.4411, 0.4804], ["N", 0.7521, 0.9357, 0.9595], ["N", 0.9907, 0.9534, 0.4472], ["Zn", 0.8117, 0.4126, 0.9204], ["O", 0.4917, 0.1946, 0.5745], ["O", 0.4368, 0.8843, 0.9081], ["Zn", 0.1838, 0.8202, 0.7015], ["Zn", 0.7941, 0.2885, 0.5961], ["Zn", 0.7003, 0.4484, 0.5281], ["Zn", 0.494, 0.6612, 0.5576], ["N", 0.2413, 0.4709, 0.9518], ["O", 0.4192, 0.9946, 0.4253], ["Si", 0.3867, 0.4307, 0.9352], ["Zn", 0.5309, 0.3815, 0.5947], ["N", 0.6758, 0.9391, 0.7817], ["Si", 0.275, 0.9687, 0.5577], ["Si", 0.3842, 0.0286, 0.9103], ["Si", 0.7278, 0.582, 0.5939], ["Si", 0.36, 0.8078, 0.4856], ["Si", 0.2539, 0.4518, 0.585], ["Zn", 0.358, 0.2094, 0.5305], ["Si", 0.0608, 0.3151, 0.634], ["O", 0.681, 0.106, 0.6737], ["O", 0.2895, 0.7765, 0.4439], ["O", 0.3808, 0.8705, 0.9869], ["Zn", 0.122, 0.9278, 0.6337], ["Si", 0.1804, 0.6379, 0.8437], ["Zn", 0.8405, 0.4725, 0.6615], ["O", 0.1715, 0.2254, 0.6505], ["O", 0.2286, 0.4958, 0.8386], ["Si", 0.0354, 0.1205, 0.8392], ["Zn", 0.9905, 0.3937, 0.7215], ["N", 0.4639, 0.5702, 0.9255], ["O", 0.8148, 0.4694, 0.6085], ["Si", 0.821, 0.6102, 0.729], ["N", 0.3816, 0.6666, 0.5105], ["O", 0.1453, 0.0486, 0.8173], ["O", 0.6402, 0.299, 0.6302], ["O", 0.3521, 0.2655, 0.418], ["O", 0.8752, 0.6837, 0.6903], ["O", 0.7993, 0.9036, 0.6585], ["N", 0.2678, 0.9133, 0.5095], ["Zn", 0.0886, 0.2814, 0.7697], ["O", 0.826, 0.7789, 0.4229], ["Si", 0.5858, 0.2186, 0.6659], ["N", 0.3892, 0.0537, 0.7949], ["Si", 0.543, 0.0503, 0.5714], ["N", 0.9851, 0.4551, 0.9088], ["Si", 0.2864, 0.7613, 0.7698], ["O", 0.0439, 0.3405, 0.5079], ["O", 0.6323, 0.6258, 0.4072], ["O", 0.8688, 0.8745, 0.7355], ["O", 0.8894, 0.775, 0.4963], ["O", 0.0376, 0.6402, 0.8323], ["O", 0.5905, 0.3006, 0.7048], ["N", 0.6125, 0.1302, 0.4116], ["O", 0.6662, 0.7914, 0.5278], ["Zn", 0.1074, 0.356, 0.9363], ["O", 0.5205, 0.0978, 0.9163], ["N", 0.7898, 0.4624, 0.7154], ["Si", 0.3548, 0.4135, 0.8459], ["O", 0.337, 0.2837, 0.8222], ["N", 0.7179, 0.2785, 0.7741], ["Zn", 0.6198, 0.883, 0.9236], ["Si", 0.259, 0.5821, 0.5277], ["O", 0.4154, 0.7251, 0.6044], ["Si", 0.6257, 0.1729, 0.8877], ["Zn", 0.8647, 0.3306, 0.7989], ["O", 0.0074, 0.9754, 0.9564], ["N", 0.2019, 0.8693, 0.5891], ["O", 0.3345, 0.0896, 0.8706], ["O", 0.8852, 0.884, 0.8967], ["Si", 0.8911, 0.8876, 0.9444], ["N", 0.0676, 0.2091, 0.9626], ["N", 0.0185, 0.2673, 0.8223], ["O", 0.2525, 0.7264, 0.8144], ["O", 0.2361, 0.4001, 0.4626], ["N", 0.6004, 0.5251, 0.5694], ["Si", 0.8769, 0.0203, 0.8771], ["O", 0.4191, 0.9644, 0.5735], ["O", 0.3581, 0.3742, 0.8914], ["Zn", 0.4135, 0.9836, 0.6697], ["Zn", 0.5049, 0.5988, 0.7826], ["O", 0.1416, 0.1213, 0.411], ["Si", 0.3795, 0.3599, 0.4544], ["O", 0.2943, 0.4333, 0.5387], ["O", 0.5039, 0.8478, 0.4793], ["O", 0.8729, 0.3646, 0.9867], ["O", 0.0262, 0.8703, 0.6767], ["O", 0.8505, 0.4991, 0.8227], ["O", 0.2315, 0.9015, 0.761], ["N", 0.5527, 0.8912, 0.672], ["Zn", 0.1972, 0.1359, 0.6962], ["Zn", 0.5406, 0.5883, 0.4778], ["O", 0.7145, 0.6976, 0.7485], ["N", 0.2251, 0.6057, 0.5769], ["O", 0.4371, 0.7592, 0.771], ["O", 0.2265, 0.6865, 0.7345], ["O", 0.3574, 0.3929, 0.6124], ["N", 0.4557, 0.3336, 0.9647], ["Zn", 0.6172, 0.2141, 0.5142], ["Zn", 0.8081, 0.4637, 0.4561], ["Zn", 0.1077, 0.2391, 0.5462], ["Zn", 0.3251, 0.203, 0.6151], ["Si", 0.6671, 0.973, 0.6523], ["O", 0.4451, 0.1651, 0.6581], ["O", 0.5757, 0.7308, 0.9731], ["Zn", 0.0065, 0.3959, 0.8592], ["O", 0.7448, 0.2909, 0.5419], ["O", 0.1265, 0.3745, 0.5931], ["O", 0.9047, 0.042, 0.8308], ["Zn", 0.3662, 0.7199, 0.9117], ["Si", 0.6245, 0.9109, 0.5008], ["O", 0.1124, 0.6275, 0.9859], ["O", 0.6909, 0.2981, 0.9009], ["Zn", 0.4837, 0.1304, 0.4542], ["O", 0.1359, 0.6283, 0.4077], ["O", 0.7775, 0.3129, 0.4345], ["Zn", 0.5062, 0.9273, 0.7835], ["N", 0.2519, 0.0323, 0.9423], ["O", 0.2032, 0.6822, 0.8887], ["O", 0.9469, 0.2371, 0.6182], ["N", 0.7226, 0.5771, 0.4892], ["N", 0.4524, 0.2672, 0.4886], ["Si", 0.0912, 0.0816, 0.9352], ["O", 0.6406, 0.0094, 0.6052], ["N", 0.0215, 0.0945, 0.8892], ["Zn", 0.1297, 0.9369, 0.4787], ["O", 0.6202, 0.1345, 0.9882], ["O", 0.5744, 0.4679, 0.757], ["O", 0.6889, 0.6658, 0.6295], ["Zn", 0.5921, 0.344, 0.814], ["N", 0.7147, 0.5223, 0.9564], ["Si", 0.7808, 0.6954, 0.5181], ["O", 0.938, 0.6027, 0.7597], ["Si", 0.8636, 0.8669, 0.459], ["Si", 0.2647, 0.7323, 0.6045], ["O", 0.137, 0.5752, 0.5005], ["O", 0.8417, 0.7577, 0.807], ["O", 0.6451, 0.7011, 0.9022], ["Si", 0.9126, 0.6246, 0.8068], ["N", 0.4699, 0.4781, 0.4401], ["N", 0.0272, 0.4335, 0.6659], ["Zn", 0.5544, 0.5826, 0.871], ["Zn", 0.0937, 0.5882, 0.9243], ["Si", 0.242, 0.0379, 0.7814], ["N", 0.486, 0.4915, 0.8309], ["O", 0.9382, 0.7547, 0.9608], ["Zn", 0.1211, 0.5721, 0.662], ["Si", 0.4098, 0.1512, 0.8332], ["N", 0.2353, 0.1267, 0.5623], ["N", 0.5974, 0.0393, 0.5253], ["O", 0.8201, 0.6474, 0.5607], ["Zn", 0.5461, 0.7504, 0.6417], ["O", 0.736, 0.938, 0.47], ["Zn", 0.7036, 0.1061, 0.7805], ["Si", 0.7712, 0.8271, 0.7698], ["O", 0.738, 0.0665, 0.8862], ["O", 0.2433, 0.976, 0.6763], ["Si", 0.6696, 0.3768, 0.7367]]}, "structure_after_r2scan": {"lattice_angstrom": [[10.88, 0.0, 0.0], [0.0, 10.88, 0.0], [0.0, 0.0, 34.437]], "sites_fractional": [["Si", 0.0276, 0.0216, 0.4025], ["Si", 0.2426, 0.2131, 0.3888], ["Si", 0.0358, 0.5182, 0.3991], ["Si", 0.2391, 0.7331, 0.4005], ["Si", 0.5141, 0.0235, 0.3903], ["Si", 0.7177, 0.2345, 0.3998], ["Si", 0.5224, 0.5222, 0.3965], ["Si", 0.7357, 0.723, 0.3897], ["Si", 0.1295, 0.3709, 0.3578], ["Si", 0.3754, 0.1156, 0.3466], ["Si", 0.1263, 0.8753, 0.3601], ["Si", 0.378, 0.6291, 0.3576], ["Si", 0.6212, 0.374, 0.3558], ["Si", 0.8746, 0.1265, 0.3619], ["Si", 0.6265, 0.8737, 0.3552], ["Si", 0.8812, 0.6096, 0.3559], ["Si", 0.9968, 0.2494, 0.3185], ["Si", 0.2431, 0.9893, 0.3143], ["Si", 0.0012, 0.7496, 0.3183], ["Si", 0.2525, 0.5002, 0.3178], ["Si", 0.5, 0.2534, 0.3145], ["Si", 0.755, 0.0022, 0.3181], ["Si", 0.4991, 0.7517, 0.3162], ["Si", 0.7497, 0.4939, 0.316], ["Si", 0.125, 0.125, 0.2764], ["Si", 0.375, 0.375, 0.2764], ["Si", 0.125, 0.625, 0.2764], ["Si", 0.375, 0.875, 0.2764], ["Si", 0.625, 0.125, 0.2764], ["Si", 0.875, 0.375, 0.2764], ["Si", 0.625, 0.625, 0.2764], ["Si", 0.875, 0.875, 0.2764], ["Si", 0.0, 0.0, 0.2369], ["Si", 0.25, 0.25, 0.2369], ["Si", 0.0, 0.5, 0.2369], ["Si", 0.25, 0.75, 0.2369], ["Si", 0.5, 0.0, 0.2369], ["Si", 0.75, 0.25, 0.2369], ["Si", 0.5, 0.5, 0.2369], ["Si", 0.75, 0.75, 0.2369], ["Si", 0.125, 0.375, 0.1975], ["Si", 0.375, 0.125, 0.1975], ["Si", 0.125, 0.875, 0.1975], ["Si", 0.375, 0.625, 0.1975], ["Si", 0.625, 0.375, 0.1975], ["Si", 0.875, 0.125, 0.1975], ["Si", 0.625, 0.875, 0.1975], ["Si", 0.875, 0.625, 0.1975], ["Si", 0.0, 0.25, 0.158], ["Si", 0.25, 0.0, 0.158], ["Si", 0.0, 0.75, 0.158], ["Si", 0.25, 0.5, 0.158], ["Si", 0.5, 0.25, 0.158], ["Si", 0.75, 0.0, 0.158], ["Si", 0.5, 0.75, 0.158], ["Si", 0.75, 0.5, 0.158], ["Si", 0.125, 0.125, 0.1185], ["Si", 0.375, 0.375, 0.1185], ["Si", 0.125, 0.625, 0.1185], ["Si", 0.375, 0.875, 0.1185], ["Si", 0.625, 0.125, 0.1185], ["Si", 0.875, 0.375, 0.1185], ["Si", 0.625, 0.625, 0.1185], ["Si", 0.875, 0.875, 0.1185], ["Si", 0.0018, 0.9991, 0.0768], ["Si", 0.249, 0.2517, 0.0771], ["Si", 0.9978, 0.5021, 0.0804], ["Si", 0.2474, 0.7535, 0.0773], ["Si", 0.4908, 0.011, 0.0805], ["Si", 0.7528, 0.247, 0.0794], ["Si", 0.4992, 0.5006, 0.0781], ["Si", 0.7478, 0.7524, 0.079], ["Si", 0.1198, 0.3804, 0.0399], ["Si", 0.3765, 0.1325, 0.0355], ["Si", 0.1296, 0.8831, 0.0337], ["Si", 0.3716, 0.624, 0.0379], ["Si", 0.6299, 0.3748, 0.0412], ["Si", 0.8735, 0.122, 0.0377], ["Si", 0.6226, 0.8914, 0.0446], ["Si", 0.8703, 0.6211, 0.0403], ["Si", 0.9855, 0.2646, 0.0005], ["Si", 0.2844, 0.9862, 0.9916], ["Si", 0.0112, 0.7288, 0.0025], ["Si", 0.2218, 0.5218, 0.9984], ["Si", 0.5224, 0.2487, 0.9974], ["Si", 0.7187, 0.0242, 0.9994], ["Si", 0.4864, 0.78, 0.008], ["Si", 0.7718, 0.4729, 0.9995], ["O", 0.9998, 0.4684, 0.4447], ["Si", 0.8883, 0.8429, 0.689], ["O", 0.1963, 0.7008, 0.648], ["N", 0.5727, 0.1855, 0.8417], ["Si", 0.6129, 0.6259, 0.9424], ["O", 0.1972, 0.1514, 0.7491], ["Si", 0.1014, 0.4362, 0.4815], ["N", 0.76, 0.9414, 0.9596], ["N", 0.9883, 0.9546, 0.447], ["Zn", 0.8182, 0.4203, 0.9198], ["O", 0.4899, 0.1945, 0.5735], ["O", 0.4449, 0.8903, 0.9083], ["Zn", 0.183, 0.8198, 0.7005], ["Zn", 0.7946, 0.2859, 0.5921], ["Zn", 0.695, 0.4491, 0.5266], ["Zn", 0.4851, 0.6616, 0.5596], ["N", 0.2485, 0.4749, 0.952], ["O", 0.4139, 0.9933, 0.4238], ["Si", 0.3941, 0.4372, 0.9353], ["Zn", 0.5336, 0.3781, 0.594], ["N", 0.6815, 0.947, 0.7844], ["Si", 0.2729, 0.9699, 0.5581], ["Si", 0.3934, 0.0351, 0.9101], ["Si", 0.7247, 0.578, 0.5926], ["Si", 0.3575, 0.8091, 0.4854], ["Si", 0.261, 0.4535, 0.5845], ["Zn", 0.3464, 0.212, 0.5301], ["Si", 0.0597, 0.314, 0.6307], ["O", 0.6846, 0.1036, 0.6711], ["O", 0.2853, 0.7767, 0.4439], ["O", 0.3853, 0.8722, 0.9867], ["Zn", 0.1227, 0.9323, 0.6336], ["Si", 0.1895, 0.647, 0.8434], ["Zn", 0.8178, 0.4733, 0.6591], ["O", 0.1652, 0.2215, 0.6488], ["O", 0.2447, 0.5082, 0.8375], ["Si", 0.0441, 0.1335, 0.8389], ["Zn", 0.9719, 0.3879, 0.7185], ["N", 0.4706, 0.5768, 0.9254], ["O", 0.8149, 0.4645, 0.6045], ["Si", 0.8243, 0.6162, 0.7288], ["N", 0.3806, 0.6683, 0.51], ["O", 0.1535, 0.0618, 0.8167], ["O", 0.6464, 0.2987, 0.6294], ["O", 0.3505, 0.2671, 0.4172], ["O", 0.8806, 0.6895, 0.6902], ["O", 0.8013, 0.9012, 0.6556], ["N", 0.2666, 0.9146, 0.5096], ["Zn", 0.0848, 0.2851, 0.7669], ["O", 0.8269, 0.7768, 0.423], ["Si", 0.59, 0.2177, 0.6651], ["N", 0.397, 0.0639, 0.794], ["Si", 0.5412, 0.0505, 0.5699], ["N", 0.9909, 0.4623, 0.9085], ["Si", 0.2911, 0.7724, 0.77], ["O", 0.0442, 0.3366, 0.5097], ["O", 0.6316, 0.6263, 0.4075], ["O", 0.8665, 0.8847, 0.7339], ["O", 0.8864, 0.7783, 0.4966], ["O", 0.0472, 0.6405, 0.831], ["O", 0.5995, 0.2969, 0.7043], ["N", 0.6088, 0.1303, 0.4108], ["O", 0.662, 0.7949, 0.5267], ["Zn", 0.112, 0.3613, 0.9353], ["O", 0.5307, 0.1041, 0.9158], ["N", 0.789, 0.4687, 0.7148], ["Si", 0.3671, 0.4233, 0.8458], ["O", 0.3527, 0.2926, 0.8227], ["N", 0.7126, 0.2962, 0.7759], ["Zn", 0.627, 0.8855, 0.9249], ["Si", 0.2587, 0.5824, 0.527], ["O", 0.4118, 0.7242, 0.6078], ["Si", 0.6366, 0.1776, 0.8875], ["Zn", 0.8709, 0.3414, 0.7953], ["O", 0.0158, 0.9814, 0.956], ["N", 0.2012, 0.8693, 0.5893], ["O", 0.3461, 0.097, 0.8702], ["O", 0.8955, 0.8919, 0.8965], ["Si", 0.8992, 0.8943, 0.9442], ["N", 0.0731, 0.2148, 0.9629], ["N", 0.0251, 0.2793, 0.8213], ["O", 0.257, 0.7417, 0.815], ["O", 0.2317, 0.3981, 0.4621], ["N", 0.596, 0.5258, 0.5682], ["Si", 0.8894, 0.0289, 0.8774], ["O", 0.4178, 0.9648, 0.5732], ["O", 0.3673, 0.3831, 0.8911], ["Zn", 0.4161, 0.9819, 0.6684], ["Zn", 0.5093, 0.6039, 0.7812], ["O", 0.1405, 0.1229, 0.4111], ["Si", 0.3757, 0.3608, 0.4541], ["O", 0.2997, 0.435, 0.538], ["O", 0.5007, 0.8487, 0.4777], ["O", 0.8766, 0.3666, 0.9868], ["O", 0.0272, 0.8801, 0.6769], ["O", 0.8549, 0.5094, 0.8226], ["O", 0.2386, 0.9126, 0.7606], ["N", 0.5558, 0.8893, 0.6699], ["Zn", 0.2001, 0.138, 0.6953], ["Zn", 0.537, 0.5919, 0.4786], ["O", 0.7203, 0.7052, 0.7492], ["N", 0.2302, 0.6066, 0.5761], ["O", 0.4414, 0.766, 0.7709], ["O", 0.2288, 0.6955, 0.7357], ["O", 0.3619, 0.3904, 0.6117], ["N", 0.4653, 0.338, 0.9641], ["Zn", 0.6072, 0.2171, 0.5125], ["Zn", 0.8053, 0.4679, 0.4555], ["Zn", 0.0838, 0.2331, 0.5528], ["Zn", 0.3257, 0.2003, 0.6142], ["Si", 0.6687, 0.9713, 0.6497], ["O", 0.4486, 0.1662, 0.6572], ["O", 0.5814, 0.7352, 0.9739], ["Zn", 0.0056, 0.4107, 0.8574], ["O", 0.7396, 0.2902, 0.5386], ["O", 0.1328, 0.382, 0.5934], ["O", 0.9138, 0.0534, 0.8311], ["Zn", 0.3717, 0.726, 0.9124], ["Si", 0.6207, 0.9122, 0.4992], ["O", 0.1155, 0.6297, 0.986], ["O", 0.6957, 0.3084, 0.8985], ["Zn", 0.4739, 0.1284, 0.4537], ["O", 0.1329, 0.6284, 0.4086], ["O", 0.7695, 0.3155, 0.4354], ["Zn", 0.5117, 0.9325, 0.7831], ["N", 0.2612, 0.0386, 0.9426], ["O", 0.2088, 0.6899, 0.8887], ["O", 0.9624, 0.2346, 0.6043], ["N", 0.7208, 0.5807, 0.4889], ["N", 0.4446, 0.2659, 0.4881], ["Si", 0.1002, 0.0887, 0.9354], ["O", 0.6416, 0.0085, 0.6028], ["N", 0.0329, 0.1029, 0.889], ["Zn", 0.1273, 0.9367, 0.4789], ["O", 0.6239, 0.1372, 0.9885], ["O", 0.5623, 0.4842, 0.7479], ["O", 0.6886, 0.6448, 0.6324], ["Zn", 0.6071, 0.3563, 0.8189], ["N", 0.7194, 0.5256, 0.9567], ["Si", 0.7765, 0.6992, 0.518], ["O", 0.9421, 0.607, 0.759], ["Si", 0.8614, 0.8676, 0.4587], ["Si", 0.2608, 0.7321, 0.6053], ["O", 0.1346, 0.5714, 0.501], ["O", 0.8545, 0.7682, 0.8059], ["O", 0.6545, 0.7077, 0.9034], ["Si", 0.92, 0.6326, 0.806], ["N", 0.4668, 0.4796, 0.4405], ["N", 0.0088, 0.4247, 0.6625], ["Zn", 0.5654, 0.5942, 0.8708], ["Zn", 0.0984, 0.5949, 0.9239], ["Si", 0.2496, 0.0491, 0.7807], ["N", 0.4994, 0.5, 0.8307], ["O", 0.9446, 0.7605, 0.9605], ["Zn", 0.0948, 0.5706, 0.6581], ["Si", 0.4206, 0.1579, 0.8326], ["N", 0.2303, 0.1264, 0.5629], ["N", 0.5926, 0.0405, 0.5235], ["O", 0.8128, 0.6546, 0.5612], ["Zn", 0.5506, 0.7399, 0.6443], ["O", 0.7321, 0.9375, 0.4682], ["Zn", 0.6909, 0.1201, 0.7897], ["Si", 0.7761, 0.8368, 0.7701], ["O", 0.7523, 0.0773, 0.8875], ["O", 0.2463, 0.9772, 0.6755], ["Si", 0.6637, 0.3858, 0.7364]]}, "definitions": "The barrier for holes is the channel's valence edge less the insulator's, and that for electrons is the insulator's conduction edge less the channel's. By our own rule, the glass's valence edge passes over one filled level for every 20 anions, which in oxides usually puts it 0.2 to 0.7 eV under the highest, and with nitrogen can put it further. Its conduction edge passes over up to as many empty levels that are spread over fewer than ten atoms.", "notes_on_the_results": {"why_null": "Most of this design's stacks have no gap, so charge can cross their interfaces and pin the line-up. The mean barriers are left null, as are those of each stack with no gap."}, "run_times": ["r²SCAN and HSE06 on the channel's crystal in our DFT code (8 atoms): 26 s on 16 vCPUs (Intel Xeon).", "melt, quench and vibrations of the glass with PET-MAD, 6 runs (129 atoms): 1,399 to 3,951 s each on 4 vCPUs (AMD EPYC, Intel Xeon).", "r²SCAN relaxation of the glass in our DFT code, 6 runs (129 atoms): 136 to 1,018 s each on 16 vCPUs (Intel Xeon).", "levels of the glass in our DFT code, once with HSE06 and twice with dielectric-dependent PBE0, 6 runs (129 atoms): 317 to 816 s each on 16 vCPUs (AMD EPYC, Intel Xeon).", "melt and quench of the insulator on the channel with PET-MAD, 10 runs (254 atoms): 746 to 2,133 s each on 16 vCPUs (AMD EPYC, Intel Xeon).", "r²SCAN relaxation of the stack in our DFT code, 10 runs (254 atoms): 187 to 436 s each on 16 vCPUs (AMD EPYC, Intel Xeon)."]}